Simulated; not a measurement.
{"formula": "TaVO4", "space_group": "C2/m", "property": "orbital make-up of the electronic states", "method": {"name": "r²SCAN+U (U = 1 eV on V), with Löwdin's projections of the states", "program": "our DFT code", "known_error": "In our tests on eleven compounds of Cr to Ni, VASP's U, which acts on other orbitals than our DFT code's, gave the d states 1 to 9 points more of the valence edge, in one made the lowest empty state another band's, and moved the d states' centre up by up to 0.4 eV and the anion's p down by up to 0.6 in the five where those were compared, while another choice of orbitals often changes a share by 10 to 60% of itself."}, "notes": ["Our DFT code projects the states on free atoms' orbitals, made orthogonal by Löwdin's method, and our own script averages over energy, so counts and shares are approximate.", "A shell's centre is the mean energy of the middle 80% of its filled states, over all its element's atoms, and its marks are the means around their 10% and 90% points. Its count includes its share of the bonds, so a formally empty shell has one too.", "What a shell has below the lowest energy that is counted, as in the 2s bands of N, O and F, is left out, so its count can be short.", "Energies are from the valence-band top, and states are counted down to −12 eV. A shell may have gaps between its marks, so its centre is a mean and needn't be a level. Weight in a distant band can pull a mark far out, and the centre too.", "The U lowers the filled states of the shell that it acts on and raises the empty ones, so these figures depend on its size.", "The shares of the highest filled and the lowest empty state are means over any states that are degenerate with them. Those within 0.3 eV can differ, since a flatter band nearby can outweigh that state.", "The rest of the states lies in shells that aren't named, such as most elements' outer s, or in no orbital, as between the atoms. Most metals' empty p shells aren't projected on, so their neighbours' counts and shares take in part of that weight.", "These states are calculated without spin–orbit coupling, which would split Ta 5d.", "The remaining notes are on the crystal's structure and ground state.", "In our tests on oxides, the gap in r²SCAN with a U missed measured ones by 0.5 eV on average, and was about as often too wide as too narrow.", "r²SCAN+U can choose the wrong magnetic order, or give one to a crystal that really has none."], "caution": "The crystal's structure or ground state is in some doubt; see the notes after the results.", "values": {"filled_shells": {"Ta 5d": {"electrons_per_atom": 2.3, "centre_eV": -5.38, "lower_mark_eV": -6.8, "upper_mark_eV": -3.1}, "V 3d": {"electrons_per_atom": 3.1, "centre_eV": -2.31, "lower_mark_eV": -6.0, "upper_mark_eV": -0.1}, "O 2p": {"electrons_per_atom": 4.9, "centre_eV": -4.25, "lower_mark_eV": -6.4, "upper_mark_eV": -2.5}}, "shares_within_0.3_eV_of_the_valence_band_top_percent": {"V 3d": 75, "O 2p": 19, "Ta 5d": 4, "the rest": 2}, "shares_within_0.3_eV_of_the_conduction_band_bottom_percent": {"V 3d": 82, "Ta 5d": 8, "O 2p": 8, "the rest": 2}, "shares_of_the_highest_filled_state_percent": {"V 3d": 74, "O 2p": 21, "Ta 5d": 3, "the rest": 2}, "shares_of_the_lowest_empty_state_percent": {"V 3d": 84, "Ta 5d": 8, "O 2p": 6, "the rest": 2}}, "structure": {"cell": {"a": 12.602, "b": 3.835, "c": 6.67, "beta": 107.69}, "sites": [["Ta", "4i", 0.1034, 0, 0.224], ["V", "4i", 0.1994, 0, 0.8089], ["O", "4i", 0.0541, 0, 0.8663], ["O", "4i", 0.1397, 0, 0.5094], ["O", "4i", 0.255, 0, 0.1427], ["O", "4i", 0.3657, 0, 0.7973]], "relaxed_in": "r²SCAN+U (U = 1 eV on V)", "starting_structure": "a calculated one from the Alexandria database"}, "ground_state": {"method": "r²SCAN+U", "program": "our DFT code", "energy_above_hull_meV_per_atom": 19, "magnetic_order": "antiferromagnetic", "kind_of_order_is_decided_in_this_method": false}, "notes_on_the_results": {"notes": ["The remaining notes are on the crystal's structure and ground state.", "The crystal lies 19 meV per atom above another structure of this formula, one from the Materials Project in space group I4_1md.", "The electrons with a U may settle in several states, and this is the lowest that a search found in this cell."]}, "run_times": {"this_property": ["Our DFT code, r²SCAN+U single point with density of states (24 atoms, 4×4×4 k-mesh, 648-point k-mesh for the density of states, spin-polarised): 4.1 min on 16 vCPUs (AMD EPYC)."]}}